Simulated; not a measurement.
{"series": "Binding of C₃H₃N₂⁻, to give Ag(I) with n × imidazole, at a net charge of +1 − n", "what_changes": "the number of ligands, n", "about": "These values are gathered from the members' own records, and the series may have further members that aren't given here. A pair of members is compared in the methods that have both. The methods disagree on it if two put it in opposite orders, each by more than any stated margin, and it's otherwise too close to tell if one is within that margin. Signs are counted likewise. A percentage is null where the mean size is within the margin. Agreement between methods doesn't show that they're right.", "quantities": [{"quantity": "log₁₀ K of binding, with 12 outer waters", "methods_and_checks": ["Single points in def2-TZVPD and SMD water, with any CCSD(T) in a local approximation (DLPNO) and near its basis limit, on B3LYP-D4's structures and vibrations of the lowest forms that a learned potential proposed, at 25 °C. Any CCSD(T) has ωB97M-V's outer waters. All methods share their arrangements, which scatter by about 6 kJ/mol a solute, so small differences between members may be chance. Against 553 binding constants that were measured, or follow from measured constants, ωB97M-V's values with 12 outer waters were 2.5 powers of ten off on average (50% of their mean size), with a mean error of +1.8. The other methods' average misses were: PBE0-D3(BJ) 3.3, r²SCAN-D4 2.9, CCSD(T) 2.5 (on 131). Between like-charged cases that differ only in the ion or the ligand, the 2741 changes were off by 67% of their measured mean size, and 92% of the 1754 of a power of ten or more had the right sign. Within one oxidation state, the 2708 changes were off by 67% of their measured mean size, and 92% of the 1736 of a power of ten or more had the right sign. The check of ωB97M-V, whose marks were 2 powers of ten, 50% and 85%, was missed."], "members": [{"member": "n = 1", "note": "[Ag(H₂O)₄]⁺ + C₃H₃N₂⁻ ⇌ [Ag(C₃H₄N₂)(OH)] + 3 H₂O. Its record lists a doubt.", "ωB97M-V": 5.9, "PBE0-D3(BJ)": 8.5, "r²SCAN-D4": 8.5}, {"member": "n = 2", "note": "[Ag(C₃H₄N₂)(OH)] + C₃H₃N₂⁻ ⇌ [Ag(C₃H₃N₂)₂]⁻ + H₂O.", "ωB97M-V": 5.1, "PBE0-D3(BJ)": 5.2, "r²SCAN-D4": 4.6, "CCSD(T)": 6.0}], "agreement": {"margin": 0.5, "all methods": {"on_each_member's_sign": {"agree": 2, "disagree": 0}, "on_each_pair's_order": {"agree": 1, "disagree": 0}}, "PBE0-D3(BJ) against ωB97M-V": {"on_each_member's_sign": {"agree": 2, "disagree": 0}, "on_each_pair's_order": {"agree": 1, "disagree": 0}, "mean_difference": 1.35, "mean_absolute_difference_as_percent_of_the_mean_size": 24.5, "mean_absolute_difference_in_changes_between_members_as_percent_of_their_mean_size": 312.5}, "r²SCAN-D4 against ωB97M-V": {"on_each_member's_sign": {"agree": 2, "disagree": 0}, "on_each_pair's_order": {"agree": 1, "disagree": 0}, "mean_difference": 1.05, "mean_absolute_difference_as_percent_of_the_mean_size": 28.2, "mean_absolute_difference_in_changes_between_members_as_percent_of_their_mean_size": 387.5}}}, {"quantity": "log₁₀ K of binding, with no outer waters", "methods_and_checks": ["Single points in def2-TZVPD and SMD water, with any CCSD(T) in a local approximation (DLPNO) and near its basis limit, on B3LYP-D4's structures and vibrations of the lowest forms that a learned potential proposed, at 25 °C. Each species' form was chosen by ωB97M-V, allowing for outer waters, and so needn't be its lowest without them, or in another method. Against 553 binding constants that were measured, or follow from measured constants, ωB97M-V's values with no outer waters were 9.3 powers of ten off on average (185% of their mean size), with a mean error of +9.3. The other methods' average misses were: PBE0-D3(BJ) 10.0, r²SCAN-D4 10.1, LC-ωPBE-D3(BJ) 10.4, CCSD(T) 9.1 (on 188). Between like-charged cases that differ only in the ion or the ligand, the 2741 changes were off by 121% of their measured mean size, and 93% of the 1754 of a power of ten or more had the right sign. Within one oxidation state, the 2708 changes were off by 120% of their measured mean size, and 93% of the 1736 of a power of ten or more had the right sign. The check of ωB97M-V, whose marks were 2 powers of ten, 50% and 85%, was missed."], "members": [{"member": "n = 1", "note": "[Ag(H₂O)₅]⁺ + C₃H₃N₂⁻ ⇌ [Ag(C₃H₄N₂)(OH)] + 4 H₂O. Its record lists a doubt.", "ωB97M-V": 13.9, "PBE0-D3(BJ)": 16.9, "r²SCAN-D4": 16.8, "LC-ωPBE-D3(BJ)": 18.0, "CCSD(T)": 17.6}, {"member": "n = 2", "note": "[Ag(C₃H₄N₂)(OH)] + C₃H₃N₂⁻ ⇌ [Ag(C₃H₃N₂)₂]⁻ + H₂O.", "ωB97M-V": 8.5, "PBE0-D3(BJ)": 9.2, "r²SCAN-D4": 8.7, "LC-ωPBE-D3(BJ)": 8.6, "CCSD(T)": 9.4}], "agreement": {"margin": 0.5, "all methods": {"on_each_member's_sign": {"agree": 2, "disagree": 0}, "on_each_pair's_order": {"agree": 1, "disagree": 0}}, "PBE0-D3(BJ) against ωB97M-V": {"on_each_member's_sign": {"agree": 2, "disagree": 0}, "on_each_pair's_order": {"agree": 1, "disagree": 0}, "mean_difference": 1.85, "mean_absolute_difference_as_percent_of_the_mean_size": 16.5, "mean_absolute_difference_in_changes_between_members_as_percent_of_their_mean_size": 42.6}, "r²SCAN-D4 against ωB97M-V": {"on_each_member's_sign": {"agree": 2, "disagree": 0}, "on_each_pair's_order": {"agree": 1, "disagree": 0}, "mean_difference": 1.55, "mean_absolute_difference_as_percent_of_the_mean_size": 13.8, "mean_absolute_difference_in_changes_between_members_as_percent_of_their_mean_size": 50.0}, "LC-ωPBE-D3(BJ) against ωB97M-V": {"on_each_member's_sign": {"agree": 2, "disagree": 0}, "on_each_pair's_order": {"agree": 1, "disagree": 0}, "mean_difference": 2.1, "mean_absolute_difference_as_percent_of_the_mean_size": 18.8, "mean_absolute_difference_in_changes_between_members_as_percent_of_their_mean_size": 74.1}, "CCSD(T) against ωB97M-V": {"on_each_member's_sign": {"agree": 2, "disagree": 0}, "on_each_pair's_order": {"agree": 1, "disagree": 0}, "mean_difference": 2.3, "mean_absolute_difference_as_percent_of_the_mean_size": 20.5, "mean_absolute_difference_in_changes_between_members_as_percent_of_their_mean_size": 51.9}}}, {"quantity": "the product's shortest bond from the centre to that ligand, in Å", "methods_and_checks": ["B3LYP-D4 in C-PCM water, with no outer waters. Each species' form was chosen by ωB97M-V, allowing for outer waters, and so needn't be its lowest without them, or in another method."], "members": [{"member": "n = 1", "note": "In [Ag(C₃H₄N₂)(OH)].", "B3LYP-D4": 2.095}, {"member": "n = 2", "note": "In [Ag(C₃H₃N₂)₂]⁻.", "B3LYP-D4": 2.077}]}]}